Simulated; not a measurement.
{"formula": "Y2NiRh3", "space_group": "P6_3/mmc", "property": "magnetocrystalline anisotropy and orbital moments", "method": {"name": "r²SCAN with spin–orbit coupling, in the projected form, by second variation, summed by tetrahedra, without the spins' canting", "program": "dft", "known_error": "On 20 ferromagnetic metals in our tests, given their measured structures and orders, it had the measured easy direction for 16 and the anisotropy constant within a factor of two for 10, but another order can reverse its sign. r²SCAN has no unique form for spins that can tilt. On 60 random magnets with small cells, in the DFT code but with smearing, older PAW data and coarser k-meshes, the spin–orbit part in its multicollinear form, which we trust less, differed from the projected form's by a median of 21%, and had the other sign for 6."}, "notes": ["The anisotropy is for 0 K, and includes the dipolar energy. We haven't tested the orbital moments against measurements.", "The remaining notes are on the crystal's structure and ground state.", "r²SCAN can give a metal moments that are too large, or that the real one lacks, and can choose the wrong order."], "values": {"anisotropy_constant_MJ_per_m3": -0.39, "anisotropy_energy_meV_per_magnetic_atom": -0.25, "easy_plane_at_right_angles_to": "c", "direction_is_clear_of_the_k_point_error": true, "spin_magnetisation_T": 0.1, "orbital_moments_μB": {"spins along c": {"Ni": 0.035, "Rh": 0.013}, "spins along a": {"Ni": 0.033, "Rh": 0.02}}}, "structure": {"cell": {"a": 5.343, "c": 8.282}, "sites": [["Y", "4f", "1/3", "2/3", 0.063], ["Ni", "2a", 0, 0, 0], ["Rh", "6h", 0.8341, 0.6682, 0.25]], "relaxed_in": "r²SCAN", "starting_structure": "a calculated one from the Alexandria database"}, "ground_state": {"method": "r²SCAN", "program": "dft", "energy_above_hull_meV_per_atom": 51, "magnetic_order": "ferromagnetic"}, "notes_on_the_results": {"notes": ["Spin–orbit coupling is added to the collinear state by second variation. In r²SCAN the spin moments within atomic spheres are Y −0.05, Ni 0.55, Rh 0.19 μB.", "The spins lie in the plane at right angles to c. Along c they cost 0.252 meV per magnetic atom more, so K = −0.394 MJ/m³, to within about 0.101 from the k-points and how they are summed.", "In meV per magnetic atom, the energy along a less that along c is made of −0.124 from spin–orbit coupling in second variation with smearing, −0.130 from removing the smearing and +0.002 from the dipolar fields between the atoms (without a sample's shape). Half the change in each element's spin–orbit energy is Y −0.005, Ni +0.042, Rh −0.158. That splits what two elements cause together equally between them, and would add up to the first part if second order were exact. The shares leave out what removing the smearing adds, so they are at best a rough guide to which element causes the anisotropy.", "Orbital moments are means over a site's atoms, projected on orthogonalised (Löwdin) atomic orbitals, in second variation, and positive where parallel to the atom's spin.", "The anisotropy field 2|K|/M would be 10.2 T, but no field, magnetic hardness or energy product is given as a value where μ₀M is under 0.2 T.", "The dipolar part is summed over the spin density of the run without spin–orbit coupling. It leaves out each atom's field on itself, taking an atom to be all the points that lie nearest to it.", "In its projected form, r²SCAN sees the spin density only along the direction that is being tested, so a tilt of the spins away from that direction has no exchange field. Symmetry lets the spins cant when they lie along some of these directions. The projected form leaves out the energy of that canting, which can exceed the whole anisotropy, and reverse its sign.", "The finest k-mesh has 6,615 points. The directions' energies are summed on it by tetrahedra, which have no smearing but converge more slowly with the k-mesh. The density, the spin and orbital moments and the elements' shares have a Gaussian smearing of 0.1 eV. The PAW data and the cutoff, of 528 eV, are the defaults of the DFT code.", "The remaining notes are on the crystal's structure and ground state.", "Another structure of this formula, one built by analogy with a form of Tb₂Co₃Ni, in space group R-3m, lies 48 meV per atom below the crystal."]}, "run_times": {"this_property": ["r²SCAN single point (12 atoms, 245 k-points, spin-polarised): 35 s on 4 vCPUs (Intel Xeon).", "NumPy and SciPy, dipolar sum over the spin density: 9 s on 4 vCPUs (Intel Xeon).", "r²SCAN single point with force-theorem magnetic anisotropy, continued from the converged state, 2 runs (12 atoms, 245 k-points, spin-polarised): 4.0 min (1,960-point k-mesh for the non-self-consistent bands) and 13 min (6,615-point k-mesh for the non-self-consistent bands) on 4 vCPUs (Intel Xeon).", "Together these used 72 vCPU-minutes."]}}